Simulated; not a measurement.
{"formula": "Ti2TaPt9", "space_group": "P4/mmm", "property": "relaxed structure and formation energy", "method": {"name": "r²SCAN", "program": "our DFT code", "known_error": "On alloys and other crystals with few anions or none in our tests, it missed measured formation enthalpies by 0.05 eV per atom and volumes by 1.5% on average. Its competing phases and elements may have used any of our builds. Put on one zero, their energies agreed within 0.13 meV per atom in nine of ten, but about one magnetic run in fifty ended in another state."}, "notes": ["A learned potential took the relaxation's first steps, and DFT finished it. No distortion of lower symmetry was looked for, except any that an order of spins or orbitals brings, so the crystal may be unstable against one.", "The values with spin–orbit coupling rest on a further run, with no atom moved and the spins started along c. All the others leave it out. In our tests on six compounds, our DFT code and VASP differed by 0.01 eV per atom on average in the coupling's effect on the formation energy.", "The hull is built from a list of measured and predicted phases of these elements, in the same method. Most of those were relaxed by a learned potential and then loosely by DFT, which in a few left the potential's cell as it was.", "In our tests the cohesive energies of 22 transition metals missed by 0.4 eV per atom on average, and a compound carries its elements' errors in proportion.", "The states at the Fermi level are averaged over about 0.1 eV.", "A label such as Pt1 counts that element's sites, in the structure's order.", "The formation energy is relative to ω-Ti (lower in r²SCAN than its usual form), bcc Ta and fcc Pt.", "Our list of phases has no other structure of this formula, so none was compared."], "caution": "Some of these results are doubtful; see the notes after them.", "structure": {"cell": {"a": 3.941, "c": 11.807}, "sites": [["Ti", "2g", 0, 0, 0.3378], ["Ta", "1a", 0, 0, 0], ["Pt", "1c", 0.5, 0.5, 0], ["Pt", "2e", 0, 0.5, 0.5], ["Pt", "2h", 0.5, 0.5, 0.3333], ["Pt", "4i", 0, 0.5, 0.1668]], "relaxed_in": "r²SCAN", "before_relaxation": {"source": "a calculated one from the Alexandria database", "space_group": "P4/mmm", "cell": {"a": 3.969, "c": 11.896}, "sites": [["Ti", "2g", 0, 0, 0.338], ["Ta", "1a", 0, 0, 0], ["Pt", "1c", 0.5, 0.5, 0], ["Pt", "2e", 0, 0.5, 0.5], ["Pt", "2h", 0.5, 0.5, 0.3333], ["Pt", "4i", 0, 0.5, 0.1668]]}}, "values": {"formation_energy_eV_per_atom": -0.817, "energy_above_hull_meV_per_atom": 54, "cohesive_energy_eV_per_atom": 6.52, "band_gap_eV": 0.0, "states_at_fermi_level_per_eV_per_atom": 0.61, "unenhanced_sommerfeld_coefficient_mJ_per_K2_per_mol_of_atoms": 1.43, "density_g_per_cm3": 18.41, "volume_Å3_per_atom": 15.28, "magnetic_order": "antiferromagnetic", "kind_of_order_is_decided_in_this_method": false, "net_moment_μB_per_formula_unit": 0.0, "formation_energy_with_spin_orbit_eV_per_atom": -0.799, "band_gap_with_spin_orbit_eV": 0.0, "states_at_fermi_level_with_spin_orbit_per_eV_per_atom": 0.65, "dimensions_of_bonding": 3, "is_polar": false, "nearest_neighbours_Å": {"Ti–Pt": 2.75, "Pt–Pt": 2.78, "Ta–Pt": 2.79}, "neighbours": {"Ti": "12 Pt (4 at 2.75, 4 at 2.79 and 4 at 2.82 Å) [cuboctahedron]", "Ta": "12 Pt at 2.79 Å [cuboctahedron]", "Pt1": "8 Pt at 2.79 Å and 4 Ta at 2.79 Å [cuboctahedron]", "Pt2": "4 Ti at 2.75 Å and 8 Pt at 2.79 Å [cuboctahedron]", "Pt3": "8 Pt (4 at 2.78 and 4 at 2.79 Å) and 4 Ti at 2.79 Å [cuboctahedron]", "Pt4": "8 Pt (2 at 2.78 and 6 at 2.79 Å), 2 Ta at 2.79 Å and 2 Ti at 2.82 Å [cuboctahedron]"}, "shortest_distances_of_other_pairs_Å": {"Ti–Ti": 3.83, "Ta–Ta": 3.94, "Ti–Ta": 3.99}, "lowest_mixture_of_other_formulas": [{"formula": "TiPt3", "space_group": "P-3m1", "share_of_atoms": 0.667, "formation_energy_eV_per_atom": -0.921, "structure_is_from": "the Materials Project"}, {"formula": "TaPt3", "space_group": "P2_1/m", "share_of_atoms": 0.333, "formation_energy_eV_per_atom": -0.769, "structure_is_from": "the Materials Project"}], "energy_above_that_mixture_meV_per_atom": 54}, "notes_on_the_results": {"notes": ["The magnetic order is undecided, since the lowest states are too close to rank with confidence. DFT often gives a metal weak moments that the real one lacks, so this one's may not be real."]}, "run_times": {"relaxation_and_ground_state": ["The learned potential PET-MAD, first guess at the structure, which DFT may not use (12 atoms): 13 s on 4 vCPUs (Intel Xeon).", "Our DFT code, r²SCAN single point, 6 runs (12 atoms): from 15 s (256 k-points, light settings) to 59 s (256 k-points, spin-polarised, light settings) on 4 vCPUs (Intel Xeon), summing to 3.1 min.", "Our DFT code, r²SCAN single point, 13 runs (spin-polarised): from 14 s to 1.9 min (both of those: 24 atoms, 128 k-points, light settings) on 16 vCPUs, summing to 8.4 min.", "Our DFT code, r²SCAN relaxation (12 atoms, 196 k-points, 4 steps): 9 s on 16 vCPUs (Intel Xeon).", "Our DFT code, r²SCAN single point with band energies (24 atoms, 243 k-points, bands at 65 k-points, spin-polarised): 89 s on 16 vCPUs (Intel Xeon).", "Our DFT code, r²SCAN single point with density of states (24 atoms, 64 k-points, 512-point k-mesh for the density of states, spin-polarised): 43 s on 16 vCPUs (Intel Xeon).", "Our DFT code, r²SCAN+SOC single point with density of states (24 atoms, 64 k-points, 512-point k-mesh for the density of states): 2.8 min on 16 vCPUs (Intel Xeon).", "Together these used 3.8 vCPU-hours."]}}